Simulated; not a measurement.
{"material": "amorphous Al₆₃La₃₂Si₅ oxide", "family": "amorphous high-κ oxides", "design": {"base": "Al", "second": "La", "second_percent": 32, "third": "Si", "third_percent": 5, "fourth": null, "fourth_percent": 0, "nitrogen": 0}, "nominal_atomic_percent": {"Al": 24.95, "La": 12.67, "O": 60.4, "Si": 1.98}, "method": "One cell of this glass, which learned potentials quenched from the melt and DFT then relaxed. One cell's values scatter about the glass's. Springs kept the hot anions from pairing. So fast a quench leaves more disorder than a real glass has, and the composition may really crystallise or unmix. VASP then calculated the cells in r²SCAN+rVV10 at one k-point, without spin. A cell counts as relaxed if no force is over 0.15 eV/Å. A learned potential proposes how the ions follow a strain or a field, and directions in which it slides are pinned. That can leave one cell's modulus a fifth too high. The moduli are Voigt's averages, an upper bound. Neighbours are counted within 1.32 times the cation's usual distance to its three nearest anions, and their means are over the cations. The mean bond length averages each kind of bond's median. The formation energy is from the elements' crystals and molecules, whose runs had their own cutoff and k-meshes, with no correction. The electrons' responses are plain r²SCAN's. The spectrum is of independent electrons on a finer mesh, with the empty bands raised by HSE06's shift. Tauc's line is fitted where α is 30,000 to 200,000 per cm, and no gap is given where it ends well below the cells' lowest transitions. The index is at 633 nm, from ε∞ in a finite field, with that spectrum's dispersion.", "check_against_measurements": {"summary": "Against measurements on dense films and bulk glasses of oxides and oxynitrides, this method's mean error, and its root-mean-square error in a change, were: density 1% low and 5% (45 cases); Young's modulus 18% low and 21% (29 cases); index 1% high and 3% (34 cases); dielectric constant κ 3% low and 37% (76 cases); Tauc gap 13% low and 23% (31 cases, and 1 with no value). Over amorphous materials of all sorts, they were 1% high and 2% for 50 bond lengths, and 1% high and 13% for 53 coordination numbers. No formation energy or thermal conductivity was compared.", "properties": {"density": {"bar": "met", "least_change_taken_as_resolved": "12%"}, "Young's modulus": {"bar": "missed, with an error in a change of 21% (23% among films), against a bar of 11% and 64% for predicting no change", "least_change_taken_as_resolved": "26%"}, "refractive index": {"bar": "missed, with an error in a change of 4.1% among films, against a bar of 3.5% and 19% for predicting no change", "least_change_taken_as_resolved": "7%"}, "dielectric constant κ": {"bar": "missed, with an error in a change of 37% (45% among films), against a bar of 15% and 90% for predicting no change", "least_change_taken_as_resolved": "57%"}, "Tauc gap": {"bar": "missed, with an error in a change of 23%, against a bar of 9% and 39% for predicting no change", "least_change_taken_as_resolved": "26%"}, "mean bond length": {"bar": "missed, with an error in a change of 2.7% among films, against a bar of 2% and 22% for predicting no change", "least_change_taken_as_resolved": "4%"}, "mean coordination number": {"bar": "missed, with an error in a change of 13% (15% among films), against a bar of 10% and 69% for predicting no change", "least_change_taken_as_resolved": "17%"}}}, "atoms_in_the_cell": {"Al": 26, "La": 12, "O": 61, "Si": 2}, "density_g_per_cm3": 4.243, "youngs_modulus_gpa": 105.983, "mean_coordination": 5.25, "mean_bond_length_angstrom": 2.13, "formation_energy_ev_per_atom": -3.403, "static_dielectric_constant": 12.832, "refractive_index": 1.79, "tauc_gap_ev": 5.985, "bulk_modulus_gpa": 99.921, "shear_modulus_gpa": 40.047, "electronic_dielectric_constant": 3.143, "hse06_gap_between_levels_at_gamma_ev": 5.26, "failures": [], "structure_from_the_learned_potential": {"cubic_cell_side_angstrom": 11.011, "positions_angstrom": {"Al": [[5.889, 7.139, 7.95], [0.011, 0.341, 1.024], [3.141, 2.394, 5.447], [10.964, 5.755, 1.359], [4.643, 7.668, 5.211], [1.021, 4.388, 10.407], [5.822, 4.595, 2.287], [8.841, 4.827, 10.099], [8.678, 9.151, 4.37], [8.345, 0.959, 8.104], [1.718, 1.685, 2.873], [4.842, 1.777, 1.68], [7.296, 2.107, 10.934], [0.154, 1.291, 9.245], [1.074, 7.193, 8.721], [9.209, 6.316, 7.619], [1.679, 6.807, 5.734], [5.221, 2.482, 9.126], [8.236, 10.508, 1.671], [0.345, 10.891, 5.118], [2.697, 2.018, 8.69], [7.195, 6.897, 3.388], [2.338, 9.239, 10.968], [10.047, 6.244, 4.375], [7.506, 9.067, 7.352], [3.001, 10.34, 4.787]], "La": [[9.738, 8.789, 10.463], [8.95, 3.021, 2.451], [0.952, 8.821, 2.728], [6.128, 0.075, 4.503], [2.5, 4.853, 3.519], [5.965, 10.343, 9.93], [3.785, 5.933, 11.005], [3.054, 9.833, 7.923], [6.559, 4.201, 5.863], [10.907, 3.59, 6.761], [3.532, 4.906, 7.449], [4.863, 8.866, 1.942]], "O": [[1.485, 5.089, 6.07], [5.471, 6.496, 6.346], [4.31, 1.052, 8.547], [5.502, 2.035, 10.98], [0.991, 2.867, 9.539], [5.839, 8.922, 8.026], [10.357, 7.27, 8.519], [8.112, 6.442, 10.346], [3.831, 9.807, 10.311], [7.135, 1.561, 9.245], [7.717, 7.292, 7.655], [9.964, 10.144, 1.743], [3.641, 3.403, 9.42], [1.703, 5.645, 9.344], [4.28, 9.336, 5.756], [1.443, 0.151, 3.734], [0.174, 1.849, 1.941], [10.393, 1.261, 5.587], [3.189, 9.265, 3.415], [1.991, 7.538, 7.271], [5.987, 2.884, 2.492], [5.778, 3.599, 7.829], [8.283, 10.217, 8.397], [1.659, 0.561, 8.741], [10.378, 0.33, 10.427], [4.266, 5.365, 2.322], [8.055, 1.185, 1.188], [3.211, 6.727, 4.892], [9.734, 5.766, 6.032], [2.378, 2.638, 7.034], [7.746, 1.329, 6.449], [5.322, 0.146, 2.191], [7.712, 9.652, 0.232], [10.308, 9.633, 4.583], [10.269, 5.179, 2.915], [2.825, 7.905, 1.012], [1.696, 10.263, 6.042], [8.259, 1.217, 3.904], [4.717, 6.309, 8.893], [10.808, 7.449, 1.117], [8.713, 7.387, 4.132], [1.792, 2.752, 4.312], [9.887, 1.752, 8.159], [6.161, 5.228, 0.641], [4.264, 3.764, 5.28], [8.19, 3.562, 0.097], [10.395, 4.88, 10.925], [0.599, 7.045, 4.376], [1.481, 10.39, 0.943], [9.099, 4.719, 8.371], [3.89, 0.868, 5.024], [7.613, 9.523, 5.708], [6.975, 5.159, 3.531], [1.574, 4.964, 1.05], [3.172, 2.134, 2.03], [7.598, 9.77, 3.118], [8.924, 3.328, 5.19], [7.439, 7.262, 1.735], [1.361, 8.652, 9.643], [5.681, 7.678, 10.922], [5.772, 7.775, 3.884]], "Si": [[8.855, 1.708, 5.306], [6.872, 6.676, 0.36]]}}, "structure_relaxed_by_dft": {"cubic_cell_side_angstrom": 10.999, "positions_angstrom": {"Al": [[5.886, 7.131, 7.951], [10.995, 0.347, 1.025], [3.134, 2.403, 5.441], [10.942, 5.751, 1.355], [4.641, 7.66, 5.215], [1.023, 4.38, 10.4], [5.82, 4.585, 2.278], [8.83, 4.824, 10.082], [8.676, 9.142, 4.368], [8.324, 0.97, 8.091], [1.715, 1.689, 2.87], [4.84, 1.764, 1.675], [7.283, 2.113, 10.923], [0.144, 1.293, 9.234], [1.085, 7.186, 8.708], [9.203, 6.313, 7.603], [1.676, 6.809, 5.728], [5.219, 2.481, 9.114], [8.215, 10.495, 1.675], [0.348, 10.872, 5.121], [2.69, 2.017, 8.686], [7.194, 6.885, 3.395], [2.338, 9.235, 10.967], [10.035, 6.23, 4.361], [7.495, 9.062, 7.352], [3.0, 10.334, 4.783]], "La": [[9.739, 8.785, 10.447], [8.917, 3.028, 2.445], [0.95, 8.818, 2.729], [6.116, 0.053, 4.505], [2.498, 4.861, 3.513], [5.966, 10.343, 9.946], [3.774, 5.937, 10.995], [3.058, 9.828, 7.92], [6.558, 4.182, 5.852], [10.891, 3.582, 6.747], [3.532, 4.91, 7.441], [4.874, 8.841, 1.943]], "O": [[1.472, 5.097, 6.09], [5.459, 6.491, 6.35], [4.303, 1.054, 8.526], [5.49, 2.022, 10.966], [0.989, 2.863, 9.528], [5.831, 8.916, 8.028], [10.356, 7.267, 8.5], [8.105, 6.44, 10.331], [3.834, 9.808, 10.323], [7.116, 1.576, 9.231], [7.712, 7.288, 7.645], [9.945, 10.138, 1.751], [3.635, 3.401, 9.418], [1.702, 5.637, 9.334], [4.293, 9.338, 5.748], [1.455, 0.159, 3.743], [0.165, 1.848, 1.95], [10.37, 1.243, 5.586], [3.19, 9.25, 3.42], [2.019, 7.531, 7.267], [5.993, 2.874, 2.476], [5.768, 3.604, 7.822], [8.268, 10.218, 8.394], [1.649, 0.563, 8.725], [10.357, 0.326, 10.413], [4.273, 5.369, 2.329], [8.045, 1.177, 1.173], [3.211, 6.717, 4.896], [9.723, 5.757, 6.019], [2.378, 2.64, 7.028], [7.715, 1.342, 6.434], [5.335, 0.131, 2.16], [7.699, 9.619, 0.243], [10.312, 9.606, 4.578], [10.244, 5.166, 2.906], [2.822, 7.896, 1.02], [1.701, 10.238, 6.036], [8.237, 1.203, 3.888], [4.707, 6.305, 8.89], [10.802, 7.448, 1.116], [8.711, 7.38, 4.128], [1.783, 2.762, 4.309], [9.866, 1.763, 8.149], [6.145, 5.211, 0.627], [4.265, 3.765, 5.261], [8.179, 3.564, 0.096], [10.387, 4.884, 10.902], [0.615, 7.006, 4.342], [1.464, 10.383, 0.939], [9.093, 4.717, 8.354], [3.888, 0.878, 5.013], [7.619, 9.524, 5.71], [6.984, 5.14, 3.518], [1.569, 4.959, 1.057], [3.171, 2.13, 2.025], [7.582, 9.744, 3.12], [8.92, 3.322, 5.162], [7.424, 7.234, 1.739], [1.378, 8.637, 9.637], [5.669, 7.672, 10.908], [5.773, 7.76, 3.895]], "Si": [[8.838, 1.698, 5.29], [6.861, 6.667, 0.354]]}}, "run_times": ["melt and quench on the learned potential PET-MAD-S 1.6 (with VASP's single points, to correct its pressure), 6 runs (101 atoms): 7,102 to 9,101 s each on 4 vCPUs (AMD EPYC).", "r²SCAN+rVV10 relaxation in VASP, 6 runs (101 atoms): 288 to 830 s each on 16 vCPUs (AMD EPYC, Intel Xeon).", "r²SCAN response to a field in VASP, 4 runs (101 atoms): 1,281 to 3,674 s each on 16 vCPUs (AMD EPYC, Intel Xeon).", "r²SCAN response to a field in VASP (again, by damped steps, as the Born charges had missed their sum rule), 2 runs (101 atoms): 1,384 to 2,342 s each on 16 vCPUs (AMD EPYC, Intel Xeon).", "r²SCAN+rVV10 force constants in VASP, 4 runs (101 atoms): 559 to 1,288 s each on 16 vCPUs (AMD EPYC, Intel Xeon).", "r²SCAN+rVV10 elastic constants in VASP, 6 runs (101 atoms): 1,326 to 1,833 s each on 16 vCPUs (AMD EPYC, Intel Xeon).", "HSE06 levels in VASP, 4 runs (101 atoms): 164 to 417 s each on 16 vCPUs (AMD EPYC, Intel Xeon).", "r²SCAN optical spectrum in VASP, 4 runs (101 atoms): 874 to 1,149 s each on 16 vCPUs (AMD EPYC, Intel Xeon)."]}